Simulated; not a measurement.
{"material": "amorphous Si₀.₉Sc₀.₁O₁.₉₅ on monolayer WS₂", "family": "amorphous insulators on monolayer channels", "design": {"channel": "WS2", "host": "Si", "guest": "Sc", "share": 0.1, "nitrogen": 0}, "what": "one periodic stack of amorphous Si₀.₉Sc₀.₁O₁.₉₅ and monolayer WS₂, with two interfaces", "formula": "Sc4W12H8O88S24Si39", "method": "A stack is periodic, with one perfect trigonal prismatic sheet of 12 formula units between the two faces of a film of the insulator. The film was melted and quenched alone by the learned potential PET-MAD, with every mass set to 25 u, and four hydrogens on each face, which extra anions balance (two H₂O in an oxide). Restraints kept it within 21 Å, the anions apart, and each hydrogen on an anion near its face. That potential, with D3's dispersion, laid the sheet on the film and set the stack's height. Then r²SCAN+rVV10 relaxed its atoms for up to about eight steps at Γ, and r²SCAN at one other k-point lined up the sheet and the film's middle by the potentials at their atoms. The insulator's edges are medians over 6 cells of the glass alone, which PET-MAD quenched and r²SCAN relaxed. They are from PBE0 with 1/ε∞ of exact exchange, in one snapshot of PET-MAD's zero-point and 300 K vibrations. The sheet is cut from the 2H crystal, as r²SCAN+rVV10 relaxes that. Its edges are the free sheet's in HSE06, each moved as spin–orbit coupling moves r²SCAN's. The code is our DFT code, but for the crystal, the spin–orbit shifts and the glass's ε∞, which are VASP's. VASP is version 6.6.1, in our patched build r9 for the channel, and its unpatched build for the permittivity. Stacks and cells of the glass are tested by their structures, with limits of our own, and those that fail are left out of the means. A stack fails if its film flew apart in the melt, if its film is polarised, if it holds a molecule of N₂, or if it partly crystallised. A cell of the glass fails for either of the last two reasons, and also counts as partly crystallised if neighbouring cations' bond-order vectors q₆ overlap by over 0.5 on average. One with a bond between two anions is also run in r²SCAN on 2×2×2 k-points, and fails unless it has a gap of at least 0.5 eV there. Any that fail several tests are counted under only one. The method's own check against measurements was made without these tests. A film counts as polarised if its ions' formal charges, such as −2 for O, add up to a dipole of over 15 e Å, or if its potential varies by over 1 eV with depth. That potential is r²SCAN's at the atoms, less the bulk glass's, averaged over each of six layers 3 Å deep, and without the part that the two surfaces share in the median of this design's films. In 3 of the 6 cells of the glass that count, the conduction edge passes over a different number of empty levels in the snapshot than at rest, so its shift with the vibrations is partly a change of level.", "check_against_measurements": {"summary": "This method failed its check, against 20 barriers for holes by photoemission on MoS₂ and WS₂ of one or more layers. A change of insulator was 1.31 eV off (root mean square), where 0.5 was allowed and predicting no change gives 1.28. The values were 1.0 eV off, and the worst, one each of TiO₂ and ZnO, 2.5 eV. Three changes of channel on silica were 0.95 eV off, against 0.57. Six conduction edges by internal photoemission were from 0.4 eV too low to 1.4 eV too high. These figures are from before hydrogen was tethered to the anions in the melt. The channel's gap, which the barrier for electrons subtracts, is unchecked, as are the density, the permittivity and the bonds.", "properties": {}}, "caveats": ["A stack has a gap if r²SCAN gives it over 0.3 eV at its one k-point. The others are averaged in, and the mean is unsound if they are the majority.", "By our own rule, a cell is partly crystallised if its cations' strongest Bragg peak is over half a perfect crystal's. Glassy ones have 0.15 to 0.4 of it, and some lie between.", "The hybrid's gaps of these glasses can miss those of real films by about 2 eV either way. Silica's is 9.9 eV against a measured 8.9 (Afanas'ev and Stesmans, 2000).", "The quick quench leaves defects in some films, such as molecules of water, or silicon with under four anions."], "caution": "Some of these results are doubtful; see the notes after them.", "against_photoemission": "This very pair wasn't compared. In the check's SiO₂ on monolayer WS₂, the barrier for holes is 0.97 eV above one group's measured value. In the check's SiO₂ on multilayer WS₂, the insulator's conduction edge over the channel's valence edge is 0.59 eV above one group's measured value, and the barrier for holes is 0.85 eV above one group's measured value. This design may miss by another amount.", "this_stack": {"electron_barrier_ev": 2.121, "hole_barrier_ev": 4.916, "r2scan_gap_at_one_k_point_ev": 2.475}, "mean_of_all_stacks": {"electron_barrier_ev": 2.658, "hole_barrier_ev": 4.379, "percent_with_a_gap": 100.0}, "stacks_in_the_mean": "7 of 16", "partly_crystallised": false, "strongest_bragg_peak_of_the_cations": 0.191, "closest_pair_across_without_hydrogen": {"atoms": "S–O", "angstrom": 2.98}, "hydrogens_on_no_anion": 0, "oxygens_with_two_or_more_hydrogens": 0, "silicons_with_under_four_anions": 1, "quench_ps": 13.8, "structure_from_learned_potential": {"lattice_angstrom": [[10.97, 0.0, 0.0], [-5.485, 9.5, 0.0], [0.0, 0.0, 27.275]], "sites_fractional": [["W", 0.171, 0.6725, 0.0526], ["S", 0.8386, 0.3401, 0.9964], ["S", 0.8377, 0.3403, 0.1107], ["W", 0.3381, 0.0067, 0.0529], ["S", 0.0041, 0.6734, 0.9959], ["S", 0.0054, 0.6725, 0.1104], ["W", 0.172, 0.1734, 0.0539], ["S", 0.8405, 0.8417, 0.9981], ["S", 0.8384, 0.8392, 0.1113], ["W", 0.3378, 0.506, 0.0532], ["S", 0.0047, 0.1729, 0.9972], ["S", 0.0056, 0.1741, 0.1115], ["W", 0.5048, 0.8401, 0.0533], ["S", 0.1709, 0.5052, 0.9957], ["S", 0.1722, 0.5078, 0.1106], ["W", 0.5042, 0.3392, 0.053], ["S", 0.1706, 0.0066, 0.9963], ["S", 0.1724, 0.0068, 0.1111], ["W", 0.6709, 0.6725, 0.0539], ["S", 0.337, 0.3386, 0.9958], ["S", 0.3389, 0.3407, 0.1106], ["W", 0.8382, 0.0075, 0.0546], ["S", 0.5051, 0.6734, 0.9964], ["S", 0.5043, 0.6735, 0.1107], ["W", 0.6711, 0.1727, 0.0534], ["S", 0.3389, 0.84, 0.9953], ["S", 0.3368, 0.8394, 0.1093], ["W", 0.8381, 0.5066, 0.0534], ["S", 0.5052, 0.173, 0.9957], ["S", 0.5043, 0.173, 0.1104], ["W", 0.0065, 0.8398, 0.054], ["S", 0.6721, 0.5073, 0.996], ["S", 0.6703, 0.5057, 0.1103], ["W", 0.0052, 0.3402, 0.0539], ["S", 0.6728, 0.0064, 0.9964], ["S", 0.6701, 0.0064, 0.1112], ["O", 0.785, 0.6452, 0.7483], ["Si", 0.4709, 0.8812, 0.2663], ["O", 0.3059, 0.4217, 0.6554], ["O", 0.8207, 0.0714, 0.2898], ["O", 0.4417, 0.673, 0.3617], ["Si", 0.4803, 0.646, 0.4182], ["Si", 0.1478, 0.0877, 0.6987], ["O", 0.5277, 0.0718, 0.5315], ["O", 0.2551, 0.0177, 0.2448], ["O", 0.2142, 0.653, 0.4991], ["O", 0.485, 0.7796, 0.4453], ["Si", 0.5903, 0.2729, 0.8198], ["O", 0.7324, 0.4866, 0.3735], ["O", 0.8549, 0.7638, 0.3646], ["O", 0.265, 0.6198, 0.8133], ["Si", 0.2688, 0.2127, 0.5209], ["O", 0.9836, 0.6616, 0.667], ["O", 0.5504, 0.0617, 0.6306], ["Si", 0.6817, 0.8506, 0.7883], ["O", 0.9393, 0.4462, 0.3745], ["O", 0.3, 0.9814, 0.5893], ["O", 0.0226, 0.8342, 0.5936], ["O", 0.0075, 1.0, 0.2614], ["Si", 0.3493, 0.6961, 0.6078], ["O", 0.8221, 0.5231, 0.2025], ["O", 0.593, 0.0103, 0.3625], ["O", 0.2721, 0.8464, 0.4283], ["O", 0.8877, 0.5533, 0.2949], ["Si", 0.0964, 0.9187, 0.2668], ["O", 0.5287, 0.7669, 0.2716], ["O", 0.6913, 0.301, 0.6814], ["Si", 0.0975, 0.6125, 0.6734], ["Si", 0.8502, 0.8769, 0.876], ["Si", 0.4248, 0.561, 0.6813], ["Si", 0.117, 0.8135, 0.4507], ["O", 0.5924, 0.0442, 0.2725], ["O", 0.6468, 0.218, 0.7738], ["Sc", 0.3581, 0.8215, 0.828], ["O", 0.5665, 0.8696, 0.8128], ["O", 0.8581, 0.2233, 0.7243], ["O", 0.3582, 0.5, 0.439], ["O", 0.2745, 0.1241, 0.7358], ["O", 0.6134, 0.215, 0.8714], ["Si", 0.9903, 0.2264, 0.7522], ["Si", 0.2636, 0.3249, 0.2797], ["O", 0.099, 0.2585, 0.2925], ["O", 0.37, 0.579, 0.7337], ["O", 0.8851, 0.2692, 0.8825], ["O", 0.1045, 0.3365, 0.4036], ["Si", 0.6673, 0.2305, 0.6282], ["O", 0.8132, 0.7597, 0.6586], ["O", 0.4124, 0.2119, 0.5132], ["Sc", 0.3728, 0.8319, 0.4893], ["O", 0.611, 0.6037, 0.3187], ["O", 0.3355, 0.24, 0.307], ["Si", 0.5666, 0.2448, 0.529], ["O", 0.4259, 0.8354, 0.5712], ["Si", 0.0086, 0.9044, 0.3672], ["O", 0.9707, 0.8369, 0.8851], ["O", 0.0225, 0.4486, 0.6584], ["Si", 0.8198, 0.4325, 0.3355], ["O", 0.1603, 0.6294, 0.7275], ["O", 0.1429, 0.9691, 0.8126], ["O", 0.9295, 0.1549, 0.8055], ["O", 0.2997, 0.3222, 0.5656], ["O", 0.9842, 0.6595, 0.4527], ["Si", 0.9747, 0.7977, 0.6505], ["O", 0.0775, 0.9171, 0.4207], ["Si", 0.4831, 0.6345, 0.3069], ["O", 0.1739, 0.8686, 0.5079], ["O", 0.6879, 0.4476, 0.8172], ["O", 0.964, 0.6752, 0.8154], ["Si", 0.8282, 0.5587, 0.7858], ["Si", 0.7661, 0.2999, 0.7329], ["O", 0.5173, 0.23, 0.2367], ["O", 0.2028, 0.1584, 0.6452], ["O", 0.6216, 0.6341, 0.4144], ["Si", 0.9533, 0.604, 0.2401], ["Si", 0.9432, 0.3079, 0.4007], ["Si", 0.075, 0.8216, 0.8451], ["O", 0.5695, 0.5605, 0.6892], ["O", 0.6801, 0.3562, 0.4936], ["O", 0.3558, 0.9503, 0.7802], ["Sc", 0.8357, 0.4623, 0.4478], ["O", 0.7296, 0.2761, 0.3148], ["Si", 0.9771, 0.3557, 0.6088], ["Si", 0.1545, 0.934, 0.5592], ["O", 0.0217, 0.7735, 0.2362], ["Si", 0.2057, 0.3651, 0.4499], ["O", 0.202, 0.81, 0.8685], ["O", 0.868, 0.4594, 0.7525], ["Si", 0.7158, 0.114, 0.3226], ["O", 0.0684, 0.9211, 0.6884], ["O", 0.8118, 0.8605, 0.8168], ["O", 0.4001, 0.8511, 0.2117], ["O", 0.6968, 0.7685, 0.8981], ["O", 0.1359, 0.2854, 0.874], ["O", 0.3465, 0.493, 0.288], ["O", 0.846, 0.1769, 0.3681], ["Si", 0.1605, 0.5168, 0.532], ["Si", 0.9738, 0.0939, 0.3006], ["Si", 0.7165, 0.6927, 0.7065], ["O", 0.4599, 0.6944, 0.6455], ["O", 0.1405, 0.066, 0.5418], ["Si", 0.2255, 0.5516, 0.7605], ["O", 0.0156, 0.4633, 0.5626], ["Si", 0.4517, 0.9937, 0.5836], ["O", 0.2857, 0.5607, 0.5729], ["O", 0.9085, 0.0396, 0.8909], ["O", 0.2285, 0.2369, 0.4662], ["Si", 0.3599, 0.187, 0.2522], ["O", 0.1186, 0.383, 0.7613], ["O", 0.0634, 0.2727, 0.6073], ["Sc", 0.4126, 0.8576, 0.3735], ["Si", 0.7065, 0.623, 0.3668], ["O", 0.0738, 0.5651, 0.2267], ["Si", 0.2997, 0.0593, 0.7864], ["O", 0.8896, 0.3201, 0.4541], ["O", 0.8119, 0.2444, 0.6083], ["O", 0.298, 0.281, 0.2251], ["O", 0.4207, 0.2036, 0.8142], ["O", 0.0394, 0.1342, 0.7209], ["O", 0.6036, 0.2911, 0.587], ["O", 0.994, 0.0395, 0.3545], ["O", 0.1044, 0.8881, 0.3249], ["O", 0.3478, 0.8318, 0.3071], ["Si", 0.2187, 0.2954, 0.6174], ["O", 0.1417, 0.3882, 0.4997], ["Si", 0.969, 0.1896, 0.8632], ["O", 0.2266, 0.7081, 0.6358], ["O", 0.6827, 0.81, 0.7324], ["H", 0.3554, 0.9058, 0.2049], ["H", 0.1703, 0.6388, 0.2309], ["H", 0.5548, 0.1702, 0.2492], ["H", 0.7349, 0.4482, 0.2156], ["H", 0.907, 0.3085, 0.9152], ["H", 0.708, 0.2309, 0.8769], ["H", 0.1836, 0.3791, 0.8604], ["H", 0.6834, 0.7383, 0.9317]]}, "structure_after_r2scan": {"lattice_angstrom": [[10.97, 0.0, 0.0], [-5.485, 9.5, 0.0], [0.0, 0.0, 27.275]], "sites_fractional": [["W", 0.1766, 0.6962, 0.0508], ["S", 0.8441, 0.3636, 0.9941], ["S", 0.8432, 0.3628, 0.1087], ["W", 0.3435, 0.0307, 0.0506], ["S", 0.0101, 0.6969, 0.9937], ["S", 0.0111, 0.6961, 0.1089], ["W", 0.1771, 0.1967, 0.0516], ["S", 0.8456, 0.865, 0.9955], ["S", 0.8441, 0.8631, 0.1095], ["W", 0.3433, 0.5295, 0.0514], ["S", 0.0099, 0.1965, 0.9945], ["S", 0.0111, 0.1974, 0.1096], ["W", 0.5105, 0.8639, 0.0515], ["S", 0.1767, 0.5291, 0.9936], ["S", 0.1775, 0.5307, 0.109], ["W", 0.5101, 0.3633, 0.051], ["S", 0.1762, 0.0301, 0.9936], ["S", 0.1783, 0.0306, 0.1091], ["W", 0.6768, 0.6965, 0.0519], ["S", 0.343, 0.3629, 0.9936], ["S", 0.3442, 0.3635, 0.1088], ["W", 0.8436, 0.0308, 0.0522], ["S", 0.5093, 0.6965, 0.9944], ["S", 0.5097, 0.6967, 0.1092], ["W", 0.6766, 0.1961, 0.0512], ["S", 0.3441, 0.8634, 0.9933], ["S", 0.3424, 0.864, 0.1077], ["W", 0.8438, 0.5305, 0.0515], ["S", 0.5107, 0.197, 0.9933], ["S", 0.5098, 0.1964, 0.1085], ["W", 0.0116, 0.8634, 0.0518], ["S", 0.6773, 0.5304, 0.9938], ["S", 0.6761, 0.5293, 0.1088], ["W", 0.0108, 0.3635, 0.0517], ["S", 0.6777, 0.0298, 0.9939], ["S", 0.676, 0.0302, 0.1094], ["O", 0.7775, 0.6345, 0.7483], ["Si", 0.4724, 0.8751, 0.2673], ["O", 0.299, 0.4124, 0.6559], ["O", 0.8235, 0.0671, 0.2913], ["O", 0.4452, 0.6694, 0.3633], ["Si", 0.4837, 0.6417, 0.4196], ["Si", 0.1429, 0.0828, 0.6988], ["O", 0.5241, 0.0629, 0.5324], ["O", 0.26, 0.015, 0.2476], ["O", 0.2196, 0.6514, 0.5001], ["O", 0.4888, 0.7743, 0.4475], ["Si", 0.5854, 0.2652, 0.8187], ["O", 0.7337, 0.4813, 0.3741], ["O", 0.8582, 0.7583, 0.3659], ["O", 0.2643, 0.62, 0.8138], ["Si", 0.2661, 0.2051, 0.5211], ["O", 0.9798, 0.6564, 0.6692], ["O", 0.5493, 0.0597, 0.6314], ["Si", 0.6778, 0.8437, 0.7881], ["O", 0.9391, 0.4397, 0.3754], ["O", 0.2979, 0.9771, 0.5909], ["O", 0.0199, 0.8289, 0.5954], ["O", 0.011, 0.9951, 0.264], ["Si", 0.3441, 0.6896, 0.6095], ["O", 0.8308, 0.5249, 0.2022], ["O", 0.5944, 0.0031, 0.3636], ["O", 0.2761, 0.845, 0.431], ["O", 0.8894, 0.5464, 0.2952], ["Si", 0.1012, 0.9151, 0.2691], ["O", 0.5319, 0.7626, 0.2734], ["O", 0.6943, 0.3035, 0.6798], ["Si", 0.0928, 0.6057, 0.674], ["Si", 0.8406, 0.8637, 0.8761], ["Si", 0.417, 0.55, 0.6829], ["Si", 0.1194, 0.8083, 0.4526], ["O", 0.594, 0.0381, 0.2736], ["O", 0.639, 0.2137, 0.771], ["Sc", 0.3579, 0.8214, 0.8289], ["O", 0.566, 0.8686, 0.8124], ["O", 0.8539, 0.2185, 0.7239], ["O", 0.3612, 0.4949, 0.4399], ["O", 0.2719, 0.1187, 0.7347], ["O", 0.6063, 0.198, 0.8684], ["Si", 0.9845, 0.2212, 0.753], ["Si", 0.2655, 0.3207, 0.2814], ["O", 0.1012, 0.254, 0.2948], ["O", 0.3617, 0.5622, 0.7357], ["O", 0.8827, 0.2651, 0.8797], ["O", 0.1074, 0.3343, 0.404], ["Si", 0.6665, 0.228, 0.6275], ["O", 0.8056, 0.749, 0.6586], ["O", 0.4081, 0.2013, 0.513], ["Sc", 0.38, 0.8303, 0.4908], ["O", 0.6136, 0.5994, 0.32], ["O", 0.3383, 0.2371, 0.309], ["Si", 0.5631, 0.2359, 0.5283], ["O", 0.4241, 0.8299, 0.5736], ["Si", 0.0113, 0.8999, 0.3691], ["O", 0.969, 0.8355, 0.8847], ["O", 0.0185, 0.4424, 0.6579], ["Si", 0.8207, 0.427, 0.3359], ["O", 0.1589, 0.6223, 0.7273], ["O", 0.1383, 0.9653, 0.8112], ["O", 0.9192, 0.1403, 0.8045], ["O", 0.2984, 0.3149, 0.5658], ["O", 0.9885, 0.6526, 0.4527], ["Si", 0.9687, 0.7908, 0.6521], ["O", 0.0779, 0.9114, 0.4231], ["Si", 0.4854, 0.6299, 0.3084], ["O", 0.17, 0.8593, 0.5102], ["O", 0.6857, 0.4398, 0.818], ["O", 0.96, 0.6717, 0.8151], ["Si", 0.8245, 0.5524, 0.7864], ["Si", 0.7635, 0.297, 0.7321], ["O", 0.5212, 0.2297, 0.2386], ["O", 0.1959, 0.1489, 0.6445], ["O", 0.6248, 0.6292, 0.4158], ["Si", 0.9589, 0.601, 0.2409], ["Si", 0.9451, 0.3026, 0.4014], ["Si", 0.0713, 0.8191, 0.8445], ["O", 0.5624, 0.55, 0.6893], ["O", 0.6753, 0.3439, 0.4918], ["O", 0.3526, 0.9463, 0.7799], ["Sc", 0.8369, 0.4558, 0.4479], ["O", 0.7296, 0.2694, 0.3164], ["Si", 0.9748, 0.3512, 0.6078], ["Si", 0.1516, 0.9278, 0.5607], ["O", 0.027, 0.7704, 0.2387], ["Si", 0.2074, 0.3616, 0.4505], ["O", 0.1994, 0.809, 0.8675], ["O", 0.8663, 0.4546, 0.7531], ["Si", 0.7163, 0.1075, 0.3234], ["O", 0.0575, 0.9152, 0.6901], ["O", 0.8045, 0.8467, 0.8164], ["O", 0.4001, 0.8401, 0.2131], ["O", 0.6893, 0.7456, 0.8964], ["O", 0.1245, 0.2583, 0.8735], ["O", 0.348, 0.4888, 0.2902], ["O", 0.8466, 0.1707, 0.3696], ["Si", 0.1617, 0.5139, 0.5324], ["Si", 0.9766, 0.0893, 0.3025], ["Si", 0.7092, 0.6825, 0.7067], ["O", 0.451, 0.6863, 0.6486], ["O", 0.1373, 0.0588, 0.5421], ["Si", 0.2207, 0.545, 0.7623], ["O", 0.0149, 0.4604, 0.562], ["Si", 0.4488, 0.988, 0.5852], ["O", 0.2835, 0.5545, 0.5745], ["O", 0.8862, 0.0241, 0.8902], ["O", 0.2262, 0.2308, 0.4666], ["Si", 0.3632, 0.1843, 0.2541], ["O", 0.108, 0.3779, 0.7654], ["O", 0.0606, 0.2677, 0.6059], ["Sc", 0.4124, 0.8517, 0.3745], ["Si", 0.7092, 0.6185, 0.3679], ["O", 0.0801, 0.5624, 0.2293], ["Si", 0.2957, 0.0548, 0.7858], ["O", 0.8935, 0.3165, 0.455], ["O", 0.8095, 0.2397, 0.6066], ["O", 0.3, 0.277, 0.227], ["O", 0.416, 0.1992, 0.8137], ["O", 0.0402, 0.1366, 0.7204], ["O", 0.6016, 0.2863, 0.5859], ["O", 0.9953, 0.0346, 0.3567], ["O", 0.1093, 0.8852, 0.3274], ["O", 0.3498, 0.826, 0.3085], ["Si", 0.2144, 0.2875, 0.6171], ["O", 0.1439, 0.3858, 0.5002], ["Si", 0.9575, 0.1747, 0.8627], ["O", 0.2194, 0.7021, 0.6356], ["O", 0.6754, 0.8, 0.7323], ["H", 0.3602, 0.8974, 0.2035], ["H", 0.1771, 0.6373, 0.2293], ["H", 0.5581, 0.1687, 0.2499], ["H", 0.7411, 0.4501, 0.2134], ["H", 0.911, 0.3146, 0.9106], ["H", 0.7016, 0.2171, 0.8751], ["H", 0.1795, 0.3549, 0.8633], ["H", 0.6729, 0.715, 0.93]]}, "definitions": "The barrier for holes is the channel's valence edge less the insulator's, and that for electrons is the insulator's conduction edge less the channel's. By our own rule, the glass's valence edge passes over one filled level for every 20 anions, which in oxides usually puts it 0.2 to 0.7 eV under the highest, and with nitrogen can put it further. Its conduction edge passes over up to as many empty levels that are spread over fewer than ten atoms.", "notes_on_the_results": {"caveats": ["The barriers rest on the dipoles of the film's faces, which the potential and the assumed amount of hydrogen set, and the standard errors leave that out. The potential feels no long-range field, and nothing keeps a film unpolarised. So a stack's barriers are for the film's middle, between faces whose own can differ by up to 1 eV in the stacks that count. An insulator that is grown on a sheet may meet it quite differently, and its screening of the sheet's gap isn't included."]}, "run_times": ["r²SCAN and HSE06 on the channel in our DFT code, 2 runs (3 to 12 atoms): 22 to 28 s each on 16 vCPUs (AMD EPYC, Intel Xeon).", "melt, quench and vibrations of the glass with PET-MAD, 6 runs (115 atoms): 929 to 3,135 s each on 4 vCPUs (AMD EPYC, Intel Xeon).", "r²SCAN relaxation of the glass in our DFT code, 6 runs (115 atoms): 183 to 496 s each on 16 vCPUs (AMD EPYC, Intel Xeon).", "levels of the glass in our DFT code, once with HSE06 and twice with dielectric-dependent PBE0, 6 runs (115 atoms): 244 to 432 s each on 16 vCPUs (AMD EPYC, Intel Xeon).", "melt and quench of the film with PET-MAD, 16 runs (139 atoms): 1,006 to 2,471 s each on 4 vCPUs (AMD EPYC, Intel Xeon).", "relaxation of the sheet on the film with PET-MAD and D3, 16 runs (175 atoms): 314 to 818 s each on 4 vCPUs (AMD EPYC, Intel Xeon).", "r²SCAN+rVV10 relaxation of the stack in our DFT code, 16 runs (175 atoms): 59 to 220 s each on 16 vCPUs (AMD EPYC, Intel Xeon)."]}